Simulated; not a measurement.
{"formula": "Li4RhSbO6", "space_group": "C2", "property": "band gap", "method": {"name": "HSE06, without phonons or spin–orbit coupling, but for the values that name the coupling", "program": "dft", "known_error": "In our tests on 13 compounds of Ru, Rh or Os without moments, to which it gave under 2.3 eV, HSE06's gap was always wider than the measured one, by 0.35 eV on average."}, "notes": ["If this gap lies between the filled and the empty d levels of Rh, excitations within that shell can absorb light far below it.", "HSE06's band edges were sought on its k-mesh, at points where the ground state's bands lie at or near their edges, and where its own levels pointed to a narrower gap. So a place that symmetry doesn't fix is usually taken from those bands, and is only rough.", "The change that spin–orbit coupling makes to the gap is from HSE06 made self-consistent with it.", "Coordinates of k are in the reciprocal axes of the conventional cell."], "values": {"band_gap_eV": 4.21, "gap_type": "indirect", "valence_top_at": "zone-boundary point k = (0, 1, 0)", "conduction_bottom_at": "near k = (0.39, 0.02, −0.3)", "least_direct_gap_eV": 4.27, "least_direct_gap_at": "zone-boundary point k = (0, 1, 0.5)", "band_gap_with_spin_orbit_eV": 4.19, "least_direct_gap_with_spin_orbit_eV": 4.26}, "structure": {"cell": {"a": 5.179, "b": 8.983, "c": 5.114, "beta": 109.58}, "sites": [["Li", "2a", 0, 0, 0], ["Li", "2a", 0, 0.32, 0], ["Li", "2a", 0, 0.6794, 0], ["Li", "2b", 0, 0.1633, 0.5], ["Rh", "2b", 0, 0.831, 0.5], ["Sb", "2b", 0, 0.4978, 0.5], ["O", "4c", 0.2289, 0.6594, 0.736], ["O", "4c", 0.2428, 0.4917, 0.2696], ["O", "4c", 0.2452, 0.341, 0.7341]], "relaxed_in": "r²SCAN", "starting_structure": "a calculated one from the Open Quantum Materials Database"}, "ground_state": {"method": "r²SCAN", "program": "dft", "energy_above_hull_meV_per_atom": 0, "band_gap_eV": 2.64, "band_gap_with_spin_orbit_eV": 2.62, "magnetic_order": "none"}, "run_times": {"this_property": ["HSE06 single point with band energies, 2 runs (12 atoms): 8 s (36 k-points, bands at 3 k-points) and 30 s (100 k-points, bands at 7 k-points) on 16 vCPUs.", "HSE06+SOC single point with band energies (12 atoms, 36 k-points, bands at 3 k-points): 77 s on 16 vCPUs (Intel Xeon).", "Together these used 31 vCPU-minutes."]}}